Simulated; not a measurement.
{"formula": "PbF2", "space_group": "Pnma", "property": "band gap under pressure", "method": {"name": "r²SCAN, from cells of slightly less and more volume with the shape and atoms relaxed, at 0 K", "program": "dft", "known_error": "In our tests of r²SCAN on nine mostly stiff crystals without moments, the gap's dE/d ln V was on average 1.0 eV from the measured one and its dE/dP 7 meV per GPa, though a soft crystal's error per GPa can be many times that."}, "notes": ["The slopes leave out spin–orbit coupling, which can change them.", "The remaining notes are on the crystal's structure and ground state.", "Without spin–orbit coupling, the gap in r²SCAN of a halide of Tl or Pb is typically about 10% too narrow.", "With spin–orbit coupling a gap in r²SCAN is usually too narrow, so it needn't be nearer the real one than the gap without."], "caution": "Some of these results are doubtful; see the notes after them.", "structure": {"cell": {"a": 6.419, "b": 3.884, "c": 7.683}, "sites": [["Pb", "4c", 0.2445, 0.25, 0.1043], ["F", "4c", 0.0271, 0.25, 0.8482], ["F", "4c", 0.1406, 0.25, 0.4362]], "relaxed_in": "r²SCAN", "starting_structure": "a measured one from the Crystallography Open Database"}, "values": {"gap_slope_with_pressure_meV_per_GPa": -54.4, "gap_slope_with_log_volume_eV": 2.81, "least_direct_gap_slope_with_log_volume_eV": 0.62, "hydrostatic_bulk_modulus_GPa": 51.7}, "measured": ["The measured bulk modulus is 47 GPa, by x-ray diffraction under pressure, on a powder (Ehm et al., arXiv:cond-mat/0209082, 2002).", "A bulk modulus that is fitted to volumes under pressure depends on how fast the fit lets it rise with pressure, and can be off by several per cent. At room temperature it also tends to lie below its value at 0 K.", "Measured: bulk modulus 47 GPa (cotunnite type, orthorhombic, high-pressure synchrotron powder XRD).", "Measured: bulk modulus 66 GPa (PbCl2 type)."], "ground_state": {"method": "r²SCAN", "program": "dft", "energy_above_hull_meV_per_atom": 0, "band_gap_eV": 4.78, "band_gap_with_spin_orbit_eV": 4.39, "magnetic_order": "none"}, "notes_on_the_results": {"notes": ["With 2% less and more volume (steps of 0.02 in ln V), and the shape and atoms relaxed, the pressure changes by +1.11 and −0.95 GPa, which is a bulk modulus of 51.7 GPa. Each 1% of volume changes a by 0.38%, b by 0.24% and c by 0.38%.", "The r²SCAN gap changes by −60 meV when squeezed and by +52 meV when stretched, so dE/d ln V is 2.81 eV and dE/dP is −54.4 meV per GPa.", "The least direct gap changes by −14 meV when squeezed and by +10 meV when stretched, so its dE/d ln V is 0.62 eV and its dE/dP is −11.9 meV per GPa.", "A slope of under 1 eV in the volume is within the method's error, so even its sign is unsure."]}, "run_times": {"this_property": ["r²SCAN relaxation in a fixed cell, 8 runs (12 atoms, 200 k-points): from 6 s (1 step) to 12 s (4 steps) on 16 vCPUs (AMD EPYC), summing to 67 s.", "r²SCAN single point with band energies, 3 runs (12 atoms, 54 k-points, bands at 60 k-points): 16 to 17 s each on 4 vCPUs (AMD EPYC), summing to 49 s.", "Together these used 21 vCPU-minutes."]}}